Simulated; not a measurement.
{"formula": "FeB4O7", "space_group": "P2_1/m", "property": "relaxed structure and formation energy", "method": {"name": "r²SCAN+U (U = 2.5 eV on Fe)", "program": "dft", "known_error": "On oxides and halides with a U in our tests, it missed measured formation enthalpies by 0.03 eV per atom and volumes by 1% on average. Its competing phases and elements may have used any of our builds. Put on one zero, their energies agreed within 0.13 meV per atom in nine of ten, but about one magnetic run in fifty ended in another state."}, "notes": ["A learned potential took the relaxation's first steps, and DFT finished it. No distortion of lower symmetry was looked for, except any that an order of spins or orbitals brings, so the crystal may be unstable against one.", "The hull is built from a list of measured and predicted phases of these elements, in the same method. Most of those were relaxed by a learned potential and then loosely by DFT, which in a few left the potential's cell as it was.", "The energies of the metals with a U, and of O₂, F₂ and Cl₂, each have a shift that is fitted to measured formation enthalpies.", "A label such as B1 counts that element's sites, in the structure's order.", "The formation energy is relative to Fe's fitted energy, α-rhombohedral B and O₂'s fitted energy.", "Our list of phases has no other structure of this formula, so none was compared.", "Its gap is called direct or indirect in the zone of the magnetic cell, which is twice as large as the crystal's primitive cell and folds its bands.", "In our tests on oxides, the gap in r²SCAN with a U missed measured ones by 0.5 eV on average, and was about as often too wide as too narrow.", "r²SCAN+U can choose the wrong magnetic order, or give one to a crystal that really has none.", "With a U, an order of the d orbitals can distort a crystal far more than it really does."], "caution": "Some of these results are doubtful; see the notes after them.", "structure": {"cell": {"a": 6.322, "b": 5.188, "c": 6.362, "beta": 117.66}, "sites": [["Fe", "2e", 0.2276, 0.25, 0.2258], ["B", "2e", 0.6847, 0.25, 0.9213], ["B", "2e", 0.9188, 0.25, 0.6817], ["B", "4f", 0.296, 0.5002, 0.7056], ["O", "2e", 0.1922, 0.25, 0.756], ["O", "2e", 0.7569, 0.25, 0.1924], ["O", "2e", 0.913, 0.25, 0.9104], ["O", "4f", 0.1913, 0.5228, 0.452], ["O", "4f", 0.4488, 0.5233, 0.1874]], "relaxed_in": "r²SCAN+U (U = 2.5 eV on Fe)", "before_relaxation": {"source": "a calculated one from the Materials Project", "space_group": "Cmcm", "cell": {"a": 10.924, "b": 6.653, "c": 5.233}, "sites": [["Fe", "4c", 0, 0.2222, 0.25], ["B", "8e", 0.2948, 0, 0], ["B", "8g", 0.1186, 0.7988, 0.25], ["O", "4c", 0, 0.9086, 0.25], ["O", "8g", 0.2174, 0.9734, 0.25], ["O", "16h", 0.1308, 0.3211, 0.5233]]}}, "values": {"formation_energy_eV_per_atom": -2.462, "energy_above_hull_meV_per_atom": 7, "band_gap_eV": 3.19, "gap_is_direct": false, "least_direct_gap_eV": 3.2, "density_g_per_cm3": 3.79, "volume_Å3_per_atom": 7.7, "magnetic_order": "antiferromagnetic", "kind_of_order_is_decided_in_this_method": true, "net_moment_μB_per_formula_unit": 0.0, "dimensions_of_bonding": 3, "is_polar": false, "nearest_neighbours_Å": {"B–O": 1.43, "Fe–O": 2.07}, "neighbours": {"Fe": "5 O (1 at 2.07, 2 at 2.08 and 2 at 2.11 Å) [FeO₅ square pyramid; 2 more O at 2.75 Å]", "B1, B2 and B3": "4 O at 1.43 to 1.57 Å", "O1 and O2": "3 B at 1.55 to 1.57 Å", "O3, O4 and O5": "2 B at 1.43 to 1.48 Å (121 to 126° apart) and 1 Fe at 2.07 to 2.11 Å"}, "shortest_distances_of_other_pairs_Å": {"Fe–Fe": 3.95}, "lowest_mixture_of_other_formulas": [{"formula": "B2O3", "space_group": "P3_121", "share_of_atoms": 0.521, "formation_energy_eV_per_atom": -2.632, "structure_is_from": "the Materials Project"}, {"formula": "Fe4B6O13", "space_group": "I-42m", "share_of_atoms": 0.479, "formation_energy_eV_per_atom": -2.291, "structure_is_by_analogy": true}], "energy_above_that_mixture_meV_per_atom": 7}, "notes_on_the_results": {"notes": ["The crystal's structure is within 0.1 Å of space group Cmcm.", "The crystal's relaxation began in space group Cmcm with 24 atoms in the primitive cell, and didn't keep that symmetry.", "Through its 5 O, Fe shares corners with 10 B. Through their 4 O, B1 and B2 each share corners with 3 Fe and 5 B (B–O–B 117 to 126°). Through its 4 O, B3 shares corners with 2 Fe and 6 B (B–O–B 113 to 126°).", "Occupations of the d shells' natural orbitals, out of 1 for each spin, with U = 2.5 eV on Fe: Fe, majority 1.00 × 4, 0.99 and minority 0.99, 0.09, 0.06, 0.04, 0.03.", "The electrons with a U may settle in several states, and this is the lowest that a search found in this cell. The orbitals with a U have less symmetry than the starting structure, and the atoms were free to follow."]}, "run_times": {"relaxation_and_ground_state": ["The learned potential PET-OMat, first guess at the structure, which DFT may not use (24 atoms): 10 s on 4 vCPUs (Intel Xeon).", "r²SCAN+U single point, 9 runs (24 atoms): from 13 s (60 k-points, light settings) to 47 s (60 k-points, spin-polarised, light settings) on 4 vCPUs, summing to 4.3 min.", "r²SCAN+U single point, 17 runs (spin-polarised): from 7 s (24 atoms, 64 k-points, light settings) to 57 s (48 atoms, 108 k-points) on 16 vCPUs (AMD EPYC), summing to 4.1 min.", "r²SCAN+U search for the lowest filling of the orbitals, 2 runs (24 atoms, spin-polarised, light settings): 2.7 min (3×3×3 k-mesh) and 4.9 min (20 k-points) on 4 vCPUs (AMD EPYC).", "r²SCAN+U search for the lowest filling of the orbitals (48 atoms, 12 k-points, spin-polarised, light settings): 17 s on 16 vCPUs (AMD EPYC).", "r²SCAN+U relaxation, 5 runs (spin-polarised): from 14 s (24 atoms, 60 k-points, 4 steps) to 55 s (48 atoms, 108 k-points, 3 steps) on 16 vCPUs (AMD EPYC), summing to 2.1 min.", "r²SCAN+U single point with band energies, 2 runs (48 atoms, 108 k-points, spin-polarised): 54 s (bands at 29 k-points) and 1.8 min (bands at 133 k-points) on 16 vCPUs (AMD EPYC).", "Together these used 3.2 vCPU-hours."]}}